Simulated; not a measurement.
{"step": "CH2CH2I* → CH2CHI* + H*", "face": "Mo(110)", "about": "Part of a network of reactions for the thermal atomic layer deposition of Mo on itself. The slab was cut from the crystal at rev-vdW-DF2's lattice (a = 3.149 Å), and is 6.7 Å thick, with its lowest 50% of atoms held. In rev-vdW-DF2's tests of this slab with Cl, CO and an adatom, a finer k-mesh than the energies' moved an energy of adsorption by up to 0.03 eV (1.5%), a wider cell (where the site was the same) by 0.02 eV (0.8%), and more held layers by 0.02 eV (0.9%), where the percentages are of those energies' mean size. ", "method": "Plane-wave PAW DFT in our DFT code. rev-vdW-DF2 made the structures and vibrations, from starts that learned potentials proposed, and r²SCAN+rVV10, optB88-vdW and RPBE are single points on those structures. optB88-vdW is close kin to rev-vdW-DF2, so their agreement shows little, and RPBE has no dispersion, so it binds large fragments too weakly. A star marks what is adsorbed. Each fragment is alone in its cell on a clean face, where a film that grows is crowded and rough. Energies are electronic, with no zero-point energy unless they say so. The slab is Mo64, with its lowest 32 atoms held, in a cell of 1.12 nm² by 25 Å, with a dipole correction. Its k-mesh is 2×2 shifted for structures and 3×3 for energies, which are extrapolated from a Gaussian smearing of 0.2 eV. Each energy had a search for lower electronic states. rev-vdW-DF2's also tested for a magnet, and the other methods have spin only where it found one. Wavenumbers are with the slab held still, so by the reduced mass the stretch of a bond to one of its atoms is too low, by up to about half where that atom is much the lighter. Reactants and products are each at their lowest found, and apart, from runs that aren't among those timed here. Atoms count as bonded within 1.22 times the sum of their covalent radii plus 0.1 Å, and hollows of different stacking aren't told apart.", "search": "The learned potential PET-MAD began 36 scans and 80 guesses with the bonds half made, and refined the lowest. Another learned potential climbed from 32 copies of the lowest tops. DFT tried 3 of the lowest paths, and a lower one may exist. Moves between sites and conformers are taken to be faster than the step. One calculator jumped between all these structures, which is the likely cause of any warning on its trajectory's energy.", "known_errors": ["Against 15 barriers of small molecules on Ru, Rh, Ir and NiAl, derived from measurements (three are those of functionals that match molecular beams, one of them RPBE), the mean absolute error was 0.41 eV (46% of the mean size) in rev-vdW-DF2, 0.50 (55%) in r²SCAN+rVV10, 0.35 (39%) in optB88-vdW and 0.16 (18%) in RPBE. On average rev-vdW-DF2 put the 7 from the gas 0.56 eV (77%) too low, the 5 splittings on the surface 0.29 eV (31%) too low and the 3 recombinations 0.28 eV (22%) too high. In rev-vdW-DF2, 29 differences between them of over 0.2 eV (0.87 on average) were 58% off, and 86% had the right sign. So rev-vdW-DF2 missed our pass mark (0.2 eV and 25%, with differences under 50% off and 85% right in sign). RPBE met it. Trends between faces are barely tested. No measured case had a halogen, a precursor or a large ligand, or was on Mo or a silicide.", "A random 162 steps were searched again on PET-MAD alone, about three times as hard and from another seed. In rev-vdW-DF2 its top was over 0.1 eV lower (about 14% of a typical barrier) in 24, and that much higher in 11. Only 10 of the lower ones were converged saddles that lead to the products, and those were at most 0.5 eV lower.", "As a test of the program alone, VASP made r²SCAN+rVV10 single points on the same structures for 1099 steps of smaller fragments without spin. Its barriers differed from our DFT code's by a mean 0.004 eV (0.6% of their mean size), and by at most 0.03."], "outcome": "On the lowest proposed path DFT couldn't converge this step's saddle, so the barrier is only an estimate, which may be too high or too low. The top is no stationary point: DFT relaxed it with its reacting coordinates held where PET-MAD's path was highest, and with springs on any other bond within the adsorbate that was about to part. Its distances from the slab were held too, as a first relaxation slid away from that point or was otherwise unsound. ", "in_rev-vdW-DF2": {"apart": {"CH2CH2I*": "C to 3 Mo; H to 1 Mo (×2)", "H*": "H to 3 Mo"}, "at_the_top": {"bonds_to_the_slab_Å": {"C1–Mo(s)": [2.37, 2.39, 2.48], "H2–Mo(s)": [2.16], "H3–Mo(s)": [2.13], "C4–Mo(s)": [2.62]}, "own_bonds_Å": {"C1–H2": 1.14, "C1–H3": 1.14, "C1–C4": 1.51, "C4–H5": 1.09, "C4–H6": 1.11, "C4–I7": 2.26}, "bader_charge_e": -0.57, "bader_charges_e": {"C1": -0.45, "H2": 0.01, "H3": -0.01, "C4": -0.15, "H5": 0.06, "H6": 0.01, "I7": -0.04}, "work_function_eV": {"clean": 4.84, "with_it": 4.93}, "d_band_centre_of_the_bonded_atoms_when_clean_eV": -0.21, "largest_move_of_a_slab_atom_Å": 0.07, "wavenumbers_cm-1": "7 22 68 140 176 272 345 436 571 738 963 1037 1074 1164 1203 1260 1349 2550 2580 2839 3036"}}, "notes": ["CH2CHI* has no energy, as it relaxed to C2H2* + H* + I*."], "run_times": ["a search for a fragment's poses with the learned potential PET-MAD (71 atoms): 497 s on 16 vCPUs (AMD EPYC).", "a search for a step's saddles with the learned potential PET-MAD (71 atoms): 2,144 s on 16 vCPUs (AMD EPYC).", "rev-vdW-DF2 search for a saddle and its ends in our DFT code, with the learned potential PET-MAD choosing the steps (71 atoms): 1,578 s on 16 vCPUs (Intel Xeon).", "rev-vdW-DF2 relaxation of a slab in our DFT code (64 atoms): 29 s on 16 vCPUs (AMD EPYC).", "rev-vdW-DF2 single point on a slab in our DFT code, with a search for lower electronic states, 3 runs (64 to 71 atoms): 20 to 554 s each on 16 vCPUs (AMD EPYC).", "r²SCAN+rVV10 single point on a slab in our DFT code, with a search for lower electronic states, 2 runs (64 to 71 atoms): 166 to 271 s each on 16 vCPUs (AMD EPYC).", "optB88-vdW single point on a slab in our DFT code, with a search for lower electronic states, 2 runs (64 to 71 atoms): 41 to 85 s each on 16 vCPUs (AMD EPYC).", "RPBE single point on a slab in our DFT code, with a search for lower electronic states, 2 runs (64 to 71 atoms): 45 to 69 s each on 16 vCPUs (AMD EPYC).", "searches for saddles and their ends with a learned potential, and not DFT (71 atoms): 12 s on one shared H100.", "rev-vdW-DF2 relaxation of a held top in our DFT code, with the learned potential PET-MAD choosing the steps (71 atoms): 98 s on 16 vCPUs (AMD EPYC).", "rev-vdW-DF2 force constants of an adsorbate by finite differences in our DFT code, 2 runs (71 atoms): 349 to 598 s each on 16 vCPUs (AMD EPYC)."]}